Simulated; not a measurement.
{"formula": "Sr3GeS4", "space_group": "Pmm2", "property": "relaxed structure and formation energy", "method": {"name": "r²SCAN+rVV10", "program": "dft"}, "notes": ["A learned potential took the relaxation's first steps, and DFT finished it. No distortion of lower symmetry was looked for, except any that an order of spins or orbitals brings, so the crystal may be unstable against one.", "The hull is built from a list of measured and predicted phases of these elements, in the same method. Most of those were relaxed by a learned potential and then loosely by DFT, which in a few left the potential's cell as it was.", "A label such as Sr1 counts that element's sites, in the structure's order.", "The gap in r²SCAN+rVV10 is typically 20 to 30% too narrow, by our tests."], "structure": {"cell": {"a": 4.132, "b": 11.753, "c": 4.268}, "sites": [["Sr", "1a", 0, 0, 0], ["Sr", "2h", 0.5, 0.257, 0.5016], ["Ge", "1b", 0, 0.5, 0.989], ["S", "1c", 0.5, 0, 0.5005], ["S", "1d", 0.5, 0.5, 0.6446], ["S", "2g", 0, 0.2578, 1.0004]], "relaxed_in": "r²SCAN+rVV10", "before_relaxation": {"source": "a calculated one from the Open Quantum Materials Database", "space_group": "Pmm2", "cell": {"a": 4.159, "b": 11.85, "c": 4.288}, "sites": [["Sr", "1a", 0, 0, 0], ["Sr", "2h", 0.5, 0.2565, 0.4995], ["Ge", "1b", 0, 0.5, 0.9746], ["S", "1c", 0.5, 0, 0.5009], ["S", "1d", 0.5, 0.5, 0.6251], ["S", "2g", 0, 0.2579, 0.9978]]}}, "values": {"formation_energy_eV_per_atom": -1.882, "energy_above_hull_meV_per_atom": 87, "cohesive_energy_eV_per_atom": 4.66, "band_gap_eV": 1.45, "gap_is_direct": false, "least_direct_gap_eV": 1.49, "density_g_per_cm3": 3.72, "volume_Å3_per_atom": 25.91, "magnetic_order": "none", "dimensions_of_bonding": 3, "is_polar": true, "nearest_neighbours_Å": {"Ge–S": 2.54, "Sr–S": 2.92}, "neighbours": {"Sr1": "6 S (4 at 2.97 and 2 at 3.03 Å) [SrS₆ octahedron]", "Sr2": "6 S (1 at 2.92, 4 at 2.97 and 1 at 3.02 Å) [SrS₆ octahedron, angles 81 to 98°]", "Ge": "4 S (2 at 2.54 and 2 at 2.85 Å, the nearest two 109° apart) [GeS₄, with angles of 91, 109 and 178°]", "S1": "6 Sr (4 at 2.97 and 2 at 3.02 Å)", "S2": "2 Ge at 2.54 Å (109° apart) and 2 Sr at 2.92 Å", "S3": "1 Ge at 2.85 Å and 5 Sr (4 at 2.97 and 1 at 3.03 Å)"}, "lowest_mixture_of_other_formulas": [{"formula": "SrS", "space_group": "Fm-3m", "share_of_atoms": 0.5, "formation_energy_eV_per_atom": -2.489, "structure_is_from": "the Materials Project"}, {"formula": "Sr2GeS4", "space_group": "P2_1/m", "share_of_atoms": 0.438, "formation_energy_eV_per_atom": -1.655, "structure_is_from": "the Materials Project"}, {"formula": "Ge", "share_of_atoms": 0.062}], "energy_above_that_mixture_meV_per_atom": 87}, "notes_on_the_results": {"notes": ["Through its 6 S, Sr1 shares edges with 12 Sr, and corners with 4 Sr (Sr–S–Sr 180°) and 2 Ge. Through its 6 S, Sr2 shares edges with 8 Sr and 2 Ge, and corners with 6 Sr (Sr–S–Sr 156 to 180°) and 2 Ge. Through its 4 S, Ge shares edges with 4 Sr, and corners with 6 Sr and 2 Ge (Ge–S–Ge 109°).", "The formation energy is relative to fcc Sr (ferromagnetic in r²SCAN+rVV10, unlike the real metal; the moments lower that metal by about 8 meV per Sr atom), diamond Ge and orthorhombic S₈.", "Another structure of this formula, one from Alexandria in space group Pmn2_1, lies 31 meV per atom below the crystal. That structure has a formation energy of −1.913 eV per atom and 26.3 Å³ per atom, and is listed with 16 atoms in its primitive cell. On its own mesh of k-points, that structure's gap is 2.4 eV in r²SCAN+rVV10.", "No moments survive from a start with parallel spins.", "The band gap is indirect, from a point near k = (0.08, 0.5, 0.5) to a point near k = (0.04, 0, 0.5). At their nearest, the two edges' k-points lie 0.28 Å⁻¹ apart. The least direct gap lies at a point near k = (0.06, 0.5, 0.5). Here k is in the reciprocal axes of the conventional cell."], "on_the_method": {"known_error": "On compounds with a large volume per atom in our tests, it missed measured formation enthalpies by 0.06 eV per atom and volumes by 1.7% on average. Its competing phases and elements may have used any of our builds. Put on one zero, their energies agreed within 0.13 meV per atom in nine of ten, but about one magnetic run in fifty ended in another state."}}, "run_times": {"relaxation_and_ground_state": ["The learned potential PET-MAD, first guess at the structure, which DFT may not use (8 atoms): 11 s on 4 vCPUs (AMD EPYC).", "r²SCAN+rVV10 single point, 2 runs (8 atoms): 14 s (50 k-points, spin-polarised) and 15 s (196 k-points) on 4 vCPUs (AMD EPYC).", "r²SCAN+rVV10 relaxation (8 atoms, 50 k-points, 6 steps): 17 s on 4 vCPUs (AMD EPYC).", "r²SCAN+rVV10 single point with band energies (8 atoms, 50 k-points, bands at 91 k-points): 10 s on 16 vCPUs (AMD EPYC).", "r²SCAN+rVV10 single point with band energies, 3 runs (8 atoms, 50 k-points): from 13 s (bands at 21 k-points) to 19 s (bands at 26 k-points) on 4 vCPUs (AMD EPYC), summing to 46 s.", "Together these used 9.5 vCPU-minutes."]}}